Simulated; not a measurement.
{"formula": "HgCd3Te4", "space_group": "P-4m2", "property": "point defect", "of": {"defect": "In on Cd's site", "site": ["Cd", "2f", 0.5, 0.5, 0.2501]}, "method": {"name": "r²SCAN+rVV10 supercell at one k-point, searched from several starting structures in PBEsol, corrected for its size, and set against HSE06's band edges", "program": "VASP 6.6.1, with our DFT code for the band edges and the permittivity, and pydefect 0.10.1 for the correction", "known_error": "Twenty donors' levels were 0.15 eV from measured ones on average, but the seven deeper than 0.1 eV were 0.4 off and the worst 1.4; formation energies were 0.5 eV off for Schottky and Frenkel pairs, nearly all in halides, and a like calculation of neutral oxygen vacancies was 0.8 eV off."}, "notes": ["Only the nearest neighbours are listed, so longer bonds may be left out.", "The remaining notes are on the crystal's structure and ground state.", "The ground state's two gaps alone don't show whether spin–orbit coupling has inverted the bands.", "Without spin–orbit coupling, a narrow gap in r²SCAN+rVV10 of a compound of Sb, Te, Hg or Tl can be too wide as well as too narrow.", "With spin–orbit coupling a gap in r²SCAN+rVV10 is usually too narrow, unless the bands are inverted, so it needn't be nearer the real one than the gap without."], "caution": "Some of these results are doubtful; see the notes after them.", "structure": {"cell": {"a": 4.611, "c": 13.03}, "sites": [["Hg", "1a", 0, 0, 0], ["Cd", "1d", 0, 0, 0.5], ["Cd", "2f", 0.5, 0.5, 0.2501], ["Te", "2g", 0, 0.5, 0.1256], ["Te", "2g", 0, 0.5, 0.625]], "relaxed_in": "r²SCAN+rVV10", "starting_structure": "a calculated one from the Alexandria database"}, "values": {"host_band_gap_eV": 1.11, "stable_charges": [1, 0], "transition_levels": [{"charges": "+1/0", "above_valence_band_eV": 1.11, "below_conduction_band_eV": 0.01, "kind": "shallow donor"}], "formation_energy_with_fermi_level_at_valence_band_top_eV": {"+1": -0.58, "0": 0.52}, "formation_energy_with_fermi_level_in_mid_gap_eV": -0.03, "growth_for_these_energies": {"favours_the_defect": "most", "chemical_potentials_from_elements_at_0_K_eV": {"In": -0.71, "Cd": -0.71}, "in_equilibrium_with": ["elemental Hg", "solid CdTe from the Materials Project", "solid Hg₅In₂Te₈ from the Materials Project"]}}, "ground_state": {"method": "r²SCAN+rVV10", "program": "our DFT code", "energy_above_hull_meV_per_atom": 3, "magnetic_order": "none"}, "notes_on_the_results": {"notes": ["Charges from +1 to −1 were calculated, in a supercell of 48 atoms whose images lie 10.3 Å apart. There, at one mean-value k-point, away from Γ, VASP relaxed ten defect structures with PBEsol, and then, with r²SCAN+rVV10, the best at each charge that the defect held. A relaxation stops, often at its first step in the second functional, once it is predicted to gain under 4 meV more in the first or 8 meV in the second, and that gain is counted. One that runs out of steps may have up to 50 meV left. The size correction (after Kumagai and Oba) uses a static permittivity of 12.3 to 13.4 by axis. Of two sites it is on the one that is lowest at a charge of +1, by 0.05 eV in PBEsol. Its other charges were started only there, and on another site its levels may differ.", "Aligned by the mean electrostatic potential, HSE06's valence-band top lies 0.22 eV below r²SCAN+rVV10's, and its conduction-band bottom 0.20 eV above r²SCAN+rVV10's, whose gap is 0.70 eV with the supercell's settings. These values leave out spin–orbit coupling, which narrows the ground state's gap by 0.25 eV. Unless it is said below, a deep level stays put while those edges move, so its depth changes by that edge's shift.", "The level (+1/0) is shallow: no deeper state of its electron was found by a search that began in PBEsol, and a hydrogen-like model with a calculated band mass of 0.086 free-electron masses binds it by under 0.01 eV.", "At a charge of +1, it has 4 Te at 2.83 Å, where Cd had 4 Te at 2.82 Å.", "These energies put the crystal 3 meV per atom above its competing phases of other formulas, which is within the functional's error, so it is taken as level with them, which narrows the chemical potentials' range or fixes them.", "With the Fermi level at the valence-band top, the formation energy is 2.75 eV at a charge of −1. By these runs that charge is never stable, and in a larger cell the defect may not keep it.", "With the Fermi level less than 0.58 eV above the valence-band top its energy is below zero, so it would form until it had pushed the Fermi level back."]}, "run_times": {"this_property": ["Our DFT code, r²SCAN single point, 2 runs (8 atoms): 8 s (32 k-points) and 12 s (128 k-points) on 4 vCPUs (AMD EPYC).", "Our DFT code, r²SCAN single point with band energies, 3 runs (8 atoms): from 11 s (100 k-points, bands at 3 k-points) to 29 s (100 k-points, bands at 63 k-points) on 4 vCPUs (AMD EPYC), summing to 52 s.", "Our DFT code, HSE06 single point (8 atoms, 50 k-points): 45 s on 16 vCPUs (AMD EPYC).", "Our DFT code, r²SCAN DFPT Γ-point phonons, permittivity and Born charges with their ground state (8 atoms, 128 k-points, further k-points of its own for the field's response): 83 s on 16 vCPUs (AMD EPYC).", "pydefect, finite-size charge corrections, 9 runs: 2 to 3 s each on 4 vCPUs, summing to 22 s.", "Its runs, timed or not, include those on the perfect crystal, and any on an element, but not those behind its hull of competing phases."]}}